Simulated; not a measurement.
{"formula": "NaNdTiO4", "space_group": "P4/nmm", "property": "point defect", "of": {"defect": "Na vacancy"}, "method": {"name": "r²SCAN supercell at one k-point, searched from several starting structures in PBEsol, corrected for its size, and set against HSE06's band edges", "program": "VASP 6.6.1, with our DFT code for the band edges and the permittivity, and pydefect 0.10.1 for the correction"}, "notes": ["Charges from +3 to −1 were calculated, in a supercell of 112 atoms whose images lie 10.5 Å apart. There, at one mean-value k-point, away from Γ, VASP relaxed 17 defect structures with PBEsol, and then, with r²SCAN, the best at each charge that the defect held. A relaxation stops, often at its first step in the second functional, once it is predicted to gain under 4 meV more in the first or 8 meV in the second, and that gain is counted. One that runs out of steps may have up to 50 meV left. The size correction (after Kumagai and Oba) uses a static permittivity of 11 to 29 by axis.", "Only the nearest neighbours are listed, so longer bonds may be left out.", "The remaining notes are on the crystal's structure and ground state.", "Nd is calculated as trivalent, with its 4f electrons held in the core, so their moment and levels are left out. Its PAW file is pslibrary's, regenerated with an added f projector that was set by agreement with VASP.", "The gap in r²SCAN is usually too narrow, but the 4f levels that are left out, above all Pr's and Tb's, can really lie inside a wide gap, and make the real one narrower still."], "caution": "Some of these results are doubtful; see the notes after them.", "structure": {"origin_choice": 2, "cell": {"a": 3.722, "c": 13.024}, "sites": [["Na", "2c", 0.25, 0.25, 0.0825], ["Nd", "2c", 0.25, 0.25, 0.3912], ["Ti", "2c", 0.25, 0.25, 0.773], ["O", "2c", 0.25, 0.25, 0.5704], ["O", "2c", 0.25, 0.25, 0.9071], ["O", "4f", 0.75, 0.25, 0.2645]], "relaxed_in": "r²SCAN", "starting_structure": "a calculated one from the Materials Project"}, "values": {"stable_charges": null, "transition_levels": null, "formation_energy_with_fermi_level_at_valence_band_top_eV": null, "formation_energy_with_fermi_level_in_mid_gap_eV": null}, "ground_state": {"method": "r²SCAN", "program": "our DFT code", "energy_above_hull_meV_per_atom": 0, "magnetic_order_without_4f_moments": "none"}, "notes_on_the_results": {"notes": ["The perfect crystal gains by a distortion that a defect or a carrier set off in another calculation, so it is probably unstable at 0 K, and these numbers are for the undistorted form.", "The band edges are HSE06's, by our DFT code, 4.3 eV apart. Aligned by the mean electrostatic potential, HSE06's valence-band top lies 0.73 eV below r²SCAN's, and its conduction-band bottom 0.53 eV above r²SCAN's, whose gap is 3.03 eV with the supercell's settings. The 4f electrons of Nd are held in the core, so any band edge, level or trapping that they would bring is left out. Unless it is said below, a deep level stays put while those edges move, so its depth changes by that edge's shift.", "The defect's levels aren't settled, since at a charge of +3 a run didn't finish or didn't settle.", "The study goes on without counting those runs of the defect, so none of the numbers below is settled. That leaves no calculated state at a charge of +3, though one there may be stable. It may lie far lower, so any formation energy below may be far too high, and any charge beyond those that were calculated is a guess. As the Fermi level rises through the gap, the defect's charge goes from +2 to −1. (+2/−1) lies 0.67 eV above the valence-band top and 3.61 eV below the conduction-band bottom. It takes more than one electron at once (negative U), and there the charge +1 lies 0.13 eV higher and 0 lies 0.30 eV higher with its hole self-trapped (and its self-interaction taken out). A missing state could only deepen the acceptor level.", "At a charge of −1, its 5 nearest O (at first 2.28 to 2.64 Å away) move about 0.2 Å outwards. At a charge of +2, with one unpaired electron and 94% of the atoms' spin on two O, one O atom nearby moves 2.4 Å, into the empty site, and then has 1 O at 1.35 Å.", "Formation energy, not settled: 0.74 eV with the Fermi level in mid-gap (0.86 eV at the valence-band top and −1.40 eV at the conduction-band bottom), under the conditions of growth that favour the defect most, with a chemical potential, counted from the element at 0 K, of −2.18 eV for Na, in equilibrium with O₂ gas at 1000 K and 1 bar and solid Nd₂Ti₂O₇ from the Materials Project. Under the conditions that favour it least, it costs 2.18 eV more. Where the energy is below zero, the defect would form until it had moved the Fermi level.", "At a charge of 0 the defect can capture an electron from the conduction-band bottom, which frees 3.91 eV. Its luminescence isn't settled, since its levels aren't, so these numbers are only for information. The atoms then move, by 4.1 amu^½ Å in mass-weighted distance, and give 1.56 eV to phonons, so the emission peaks at 2.35 eV. Of that relaxation, 0.33 eV is the correction for the cell's size, mostly for the ions' polarisation beyond it. The motion and its forces are only those within the cell. By the forces that set off that motion, the phonons' mean energy is 59 meV, and so the Huang–Rhys factor is 26. That makes the band 0.71 eV wide at half its height in the cold, and 0.79 eV at 300 K. The two states' parabolas cross 0.89 eV up, which is the classical barrier to capture without light. Any error in HSE06's gap passes into these energies. This capture is at the level (0/−1), 0.37 eV above the valence-band top and 3.91 eV below the conduction-band bottom. That isn't among the levels above, since the state at a charge of 0 misses being stable by 0.30 eV where it comes nearest. In that state the hole traps itself. 72% of its orbital is on one O, with 13% on another O nearby. The first O's bond to Ti, of 1.74 Å, lengthens by 0.18 Å, and its 4 bonds to Na, of 2.23 to 2.63 Å, change by between −0.11 and +0.33 Å. The O moves 0.20 Å relative to those neighbours."], "on_the_method": {"known_error": "This sort of defect wasn't checked systematically, but donors' levels deeper than 0.1 eV were 0.4 eV from measured ones on average, and anion vacancies' 0.6 eV; formation energies were 0.5 eV off for Schottky and Frenkel pairs, nearly all in halides, and a like calculation of neutral oxygen vacancies was 0.8 eV off."}}, "run_times": {"this_property": ["Our DFT code, r²SCAN single point (14 atoms, 50 k-points): 7 s on 4 vCPUs (AMD EPYC).", "Our DFT code, HSE06 single point with band energies (14 atoms, 36 k-points, bands at 1 k-point): 48 s on 16 vCPUs (AMD EPYC).", "Our DFT code, r²SCAN single point with band energies (14 atoms, 128 k-points, bands at 4 k-points): 8 s on 4 vCPUs (AMD EPYC).", "Our DFT code, r²SCAN DFPT Γ-point phonons, permittivity and Born charges with their ground state (14 atoms, 50 k-points, 144-point k-mesh for the field's response in a reduced basis, 288-point k-mesh for the sum of the electric susceptibility): 3.0 min on 16 vCPUs (AMD EPYC).", "pydefect, finite-size charge corrections, 24 runs: 2 to 5 s each on 4 vCPUs (AMD EPYC), summing to 66 s.", "Its runs, timed or not, include those on the perfect crystal, and any on an element, but not those behind its hull of competing phases."]}}